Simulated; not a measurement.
{"defect": "Hf in place of Zn", "place": "4.1 Å into the amorphous InGaZn₄O₇ from interface 1, amorphous InGaZn₄O₇ under amorphous HfO₂", "stack": "amorphous HfO₂ on amorphous InGaZn₄O₇", "series": ["Hf on the Zn site of amorphous InGaZn₄O₇ in a stack of amorphous HfO₂ on amorphous InGaZn₄O₇, by its depth at interface 1, amorphous InGaZn₄O₇ under amorphous HfO₂"], "model": "The clean cell has 263 atoms and is 11.0 × 11.0 Å in the plane. It repeats 14 Å of amorphous InGaZn₄O₇ and 12 Å of amorphous HfO₂, with no vacuum. The periodic stack has 14 Å of amorphous InGaZn₄O₇ and 12 Å of amorphous HfO₂, with two abrupt interfaces and no hydrogen. Both glasses were melted and quenched together, with walls to keep their cations from mixing, on the learned potential NEP89, and then annealed on the learned potential PET-MAD, while a restraint kept the layers from polarising along the normal. This one was chosen from 10 that r²SCAN relaxed, by their energies, gaps, built-in fields and odd coordinations. r²SCAN aged it by keeping whichever of 560 local disturbances lowered it, and relaxed its atoms and its period at a fixed area. It is one model of many possible local structures.", "method": "Plane-wave PAW DFT in our DFT code, with waves that fade out about a cutoff of 510 eV and end at 561, the one k-point (¼, ¼, ¼) and 0.01 eV of Gaussian smearing. The meta-GGA r²SCAN and the screened hybrid HSE06 each relaxed all the atoms, at a fixed lattice. The learned potential PET-MAD, which knows no charge, relaxed 46 starts near this site and proposed 13 forms. Rough neutral single points, and then the relaxed states' orbitals, suggested which charges could be stable with the Fermi level between about 0.0 and 2.7 eV on HSE06's scale below. No charge past ±4 was tried, nor past ±2 in a cell that differs from the clean one only by an O atom or an added H. r²SCAN relaxed the likeliest forms, and some that were built by rule, with the charge +2, +1 or 0. In each charge that it held, it also relaxed any new form among the lowest two that another learned potential found from those forms and 32 or more distortions. That search had two rounds, whose starts and forms are counted together, repeats included. The second had more and other distortions, and handed up to twice as many forms to r²SCAN. HSE06 relaxed the lowest of them and further starts, with the charge +2 or +1. Each charge's lowest state was then solved again, in every functional, with a free spin and a search for lower electronic states. A charge counts only if it stays at the defect. Its periodic images are removed by this study's own solution of Komsa and Pasquarello's model, with a Gaussian charge and a fitted dipole between layers of calculated permittivity, lined up at the far atoms. As a check, HSE06 relaxed each state again in a cell of twice the area, without that search. A layer's band edges are calculated apart, in the same functional on a k-mesh, and lined up by the potential at its inner atoms. They are the bulk material's, and lack a thin layer's confinement, though a monolayer's are those of the lone sheet. A crystal's have r²SCAN's shift from spin–orbit coupling, which nothing else has, and a glass's lie in the tails of its bands. No energy has vibrations or temperature.", "known_errors": "Against 10 measured levels of dangling bonds at Si and SiC under SiO₂, HSE06 was 0.58 eV off on average (28% of the gap). That failed our check, as it did no better between like cases than predicting no change. On Si its +1/0 levels were on average 0.31 eV too low (28%), and its 0/−1 levels 0.13 eV too high (12%). On SiC those of a C adatom over a second-layer C, which may not be the measured centre, were 2.01 eV too high (62%). Against 46 measured levels of main-group defects in bulk crystals, placed in the middle of such stacks' channels, HSE06 gave a value for 43, and was 0.13 eV off on average (7% of the gap). That missed our marks, but beat predicting no change between like cases. Against 24 measured levels of transition metals placed likewise, HSE06 was 0.18 eV off on average (13% of the gap). That passed our check. Against 9 measured levels in insulators, which are less surely assigned, HSE06 gave a value for 7, and was 0.54 eV off on average (8% of the insulator's calculated gap), mostly too low. That missed our marks, but beat predicting no change between like cases. Against 36 measured valence offsets at insulators, HSE06 was 0.73 eV off on average (36% of their size), mostly too low. That missed our marks, but beat predicting no change between like cases. HSE06's isotropic hyperfine couplings were a median of 22% from 9 measured ones. That missed our marks, but beat predicting no change between like cases. A 4×4 k-mesh moved r²SCAN's formation energies of seven defects by up to 0.03 eV (about 1%) in a stack on Si that is 12 Å wide, and a Si vacancy's by 0.18 eV (about 5%) in one of 11 Å. The search for forms had one round unless the method says two, and it can miss a lower one, above all in a glass. After one round, a harder search put some charge over 0.1 eV lower in r²SCAN in 18 of 70 random defects, by 0.55 eV on average (19% of those formation energies) and up to 1.3. After two, a third round did so in 8 of 50 others, by 0.47 eV on average (23% of those formation energies) and up to 1.0. A state with fewer than two unpaired electrons had our DFT code's light search for lower electronic states, and its standard one lowered none of 180 such states. In 139 defects, VASP's r²SCAN levels on the same structures differed by 0.02 eV on average (0.8% of the first layer's HSE06 gap).", "notes": ["None of the other charges that were tried gave HSE06 a deep level in that range. This cell can't show a shallow level.", "In HSE06 the valence band of amorphous HfO₂ reaches into the gap of amorphous InGaZn₄O₇, to 0.31 eV, so a level or a Fermi level under that lies in that band."], "conventions": "Edges, levels and orbitals count from each functional's own valence edge of amorphous InGaZn₄O₇, where that layer comes nearest to the defect. A formation energy has the Fermi level there, and exchanges atoms with hcp Hf and hcp Zn. A solid element has its r²SCAN structure, a dense k-mesh, and no spin unless it's Cr, Mn, Fe, Co or Ni. A hybrid's energy for a metal is a doubtful zero, as the program often warned there of an unstable state, and its search lowered Co and Ni by 0.1 to 0.3 eV an atom. Atoms keep their numbers in the clean stack. The near atoms' places count from the defect's centre, with z across the layers. Each is at its periodic image nearest that, so a bond may cross the cell's edge. An IAO charge is an atom's charge in our DFT code's intrinsic atomic orbitals.", "the_site_in_the_clean_stack_in_HSE06": {"atoms": [{"atom": "Zn62", "bonds_angstrom": ["O 1.979", "O 2.035", "O 2.046", "O 2.080"], "bond_angles_degrees": [74.3, 93.1, 95.1, 108.1, 109.7, 154.6], "iao_charge": 1.49}]}, "band_edges_eV": {"HSE06": {"amorphous InGaZn₄O₇": {"valence": 0.0, "conduction": 2.47}, "amorphous HfO₂": {"valence": 0.31, "conduction": 5.86}}, "HISS": {"amorphous InGaZn₄O₇": {"valence": 0.0, "conduction": 3.4}, "amorphous HfO₂": {"valence": 0.34, "conduction": 6.7}}, "TASK": {"amorphous InGaZn₄O₇": {"valence": 0.0, "conduction": 2.25}, "amorphous HfO₂": {"valence": 0.12, "conduction": 5.43}}, "r²SCAN": {"amorphous InGaZn₄O₇": {"valence": 0.0, "conduction": 1.32}, "amorphous HfO₂": {"valence": 0.16, "conduction": 4.6}}}, "lowest held charges as the Fermi level rises through the gap of amorphous InGaZn₄O₇": {"HSE06": ["+2"], "HISS": ["+2"], "TASK": ["+2"], "r²SCAN": ["+2"]}, "charge_states": [{"charge": "+2", "formation_energy_eV": {"HSE06": -9.47, "HISS": -10.87, "r²SCAN": -7.71}, "in_HSE06": {"net_spin_moment_mu_B": 0, "atoms": [{"atom": "Hf264", "bonds_angstrom": {"O95": 2.01, "O109": 2.032, "O111": 2.087, "O104": 2.089, "O76": 2.191, "O98": 2.214}, "iao_charge": 1.49}, {"atom": "Zn40", "bonds_angstrom": {"O246": 1.908, "O67": 1.921, "O124": 2.009, "O110": 2.245}, "bond_angles_degrees": [89.8, 92.5, 93.4, 101.5, 131.6, 134.1], "iao_charge": 1.48, "iao_charge_in_the_clean_stack": 1.48}, {"atom": "O138", "bonds_angstrom": {"Zn48": 1.894, "Zn39": 1.919, "In20": 2.093}, "bond_angles_degrees": [113.8, 114.0, 128.4], "iao_charge": -1.21, "iao_charge_in_the_clean_stack": -1.23}, {"atom": "Zn64", "bonds_angstrom": {"O85": 1.935, "O111": 1.973, "O132": 1.996, "O97": 2.15}, "bond_angles_degrees": [83.4, 96.1, 109.7, 110.7, 111.2, 134.2], "iao_charge": 1.5, "iao_charge_in_the_clean_stack": 1.48}, {"atom": "O109", "bonds_angstrom": {"Ga10": 1.848, "Hf264": 2.032, "In15": 2.251}, "bond_angles_degrees": [98.3, 123.9, 137.7], "iao_charge": -0.82, "iao_charge_in_the_clean_stack": -1.01}], "new_bonds_angstrom": {"Zn40–O110": 2.24, "Zn59–O122": 2.24, "Zn64–O97": 2.15, "O76–Hf264": 2.19, "O95–Hf264": 2.01, "O98–Hf264": 2.21, "O104–Hf264": 2.09, "O109–Hf264": 2.03, "O111–Hf264": 2.09}, "broken_bonds_angstrom": {"Zn40–O138": 3.17, "Zn64–O109": 2.73}, "largest_move_of_a_host_atom_angstrom": {"within 5 Å": 0.43, "beyond": 0.65}, "included_correction_for_periodic_images_eV": 0.23, "near_atoms_angstrom": {"Hf264": [0.0, 0.0, 0.0], "O95": [-1.04, 1.72, 0.08], "O109": [-0.57, -1.12, -1.6], "O111": [-1.48, -1.27, 0.73], "O104": [0.57, 0.13, 2.0], "O76": [1.87, 1.02, -0.51], "O98": [1.62, -1.5, 0.13], "Zn50": [0.99, -1.89, 2.04], "Ga11": [2.83, -0.54, -0.85], "Zn35": [2.31, 1.23, 1.54], "Zn64": [-2.99, -0.71, -0.41], "In15": [-0.84, -3.09, -0.54], "Zn31": [-0.03, 2.94, 1.37], "Ga10": [-0.81, -0.88, -3.42], "In16": [-1.99, 2.32, -1.99], "Zn53": [-2.04, -1.61, 2.65], "Zn33": [-2.93, 2.03, 1.05], "O85": [-3.2, 0.62, -1.81], "Zn39": [3.01, 2.42, -1.58], "O97": [-4.28, 0.62, 0.69], "O132": [-4.33, -2.17, -0.63], "Zn48": [-5.19, 0.96, -1.11], "O138": [4.86, 2.6, -1.09], "O246": [-3.13, 3.13, -3.55], "In20": [-5.23, 4.1, 0.04], "Zn40": [-4.54, 4.36, -3.18], "O124": [-4.95, 5.46, -1.55], "O110": [-3.56, -5.12, -4.51], "O67": [4.72, 4.66, -3.93]}}, "change of HSE06's formation energy in a cell of twice the area, eV": 0.04}], "to_add_to_HSE06's_formation_energies_eV": {"with Hf from amorphous HfO₂ that is in equilibrium with the element O": 10.39}, "charges_tried_and_not_held": {"HSE06": {"+1": "an electron lay in the stack's own empty states, wholly or in part"}, "r²SCAN": {"+1": "an electron lay in the stack's own empty states, wholly or in part", "0": "an electron lay in the stack's own empty states, wholly or in part"}}, "agreement_of_the_functionals": {"formation_energies_of_one_sign": "1 of 1"}, "run_times": ["r²SCAN relaxation in our DFT code, 12 runs (263 atoms): 108 to 2,166 s each on 16 vCPUs (AMD EPYC, AMD EPYC 9755, Intel Xeon, Intel Xeon 6975P-C).", "search of the defect's forms with the learned potential PET-MAD, 2 runs (263 atoms): 166 to 341 s each on 16 vCPUs (AMD EPYC, Intel Xeon).", "r²SCAN single point with a search for lower states in our DFT code, 2 runs (263 atoms): 173 to 214 s each on 32 vCPUs (AMD EPYC).", "r²SCAN rough single points on the proposed forms in our DFT code, 4 runs (263 atoms): 200 to 570 s each on 16 vCPUs (AMD EPYC, Intel Xeon).", "relaxations with a learned potential, and not DFT, 2 runs (263 atoms): 7 to 12 s each on one shared H100.", "HSE06 relaxation in our DFT code, 2 runs (263 to 526 atoms): 42 to 44 s each on one H200.", "HSE06 single point with a search for lower states in our DFT code, 2 runs (263 atoms): 1,211 to 1,311 s each on 32 vCPUs (AMD EPYC).", "HSE06 relaxation in our DFT code, 3 runs (263 atoms): 799 to 2,665 s each on 32 vCPUs (AMD EPYC).", "HISS single point with a search for lower states in our DFT code, 2 runs (263 atoms): 1,398 to 1,617 s each on 32 vCPUs (AMD EPYC).", "TASK single point with a search for lower states in our DFT code, 2 runs (263 atoms): 174 to 229 s each on 32 vCPUs (AMD EPYC).", "HSE06 relaxation in our DFT code (526 atoms): 110 s on one H100."]}